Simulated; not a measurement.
{"formula": "BaPt4Ga6", "space_group": "P-6m2", "property": "plasma frequency and Fermi velocity", "method": {"name": "r²SCAN", "program": "The DFT code and BoltzTraP2 26.3.1", "known_error": "In our tests on 28 metals, its plasma frequencies missed the measured ones by 13% in the median and were mostly too high, most of all in the magnets Fe and FeSn, at 1.7 and 2.6 times the measured."}, "notes": ["BoltzTraP2 interpolated the bands from 108 irreducible k-points. The sums over the Fermi surface are at 300 K, without spin–orbit coupling. The plasma frequency is Drude's, unscreened. All electrons are taken to have one mean free path λ, which isn't calculated. Correlations that make electrons heavier are left out."], "structure": {"cell": {"a": 7.41, "c": 4.119}, "sites": [["Ba", "1a", 0, 0, 0], ["Pt", "1c", "1/3", "2/3", 0], ["Pt", "3k", 0.7933, 0.2067, 0.5], ["Ga", "3j", 0.5335, 0.4665, 0], ["Ga", "3k", 0.2004, 0.7996, 0.5]], "relaxed_in": "r²SCAN", "starting_structure": "a calculated one from the Alexandria database"}, "values": {"plasma_frequency_eV": 4.76, "rms_fermi_velocity_1e5_m_per_s": 6.4, "resistivity_times_mean_free_path_1e-16_ohm_m2": 15.2, "lowest_plasma_frequency_eV": 3.55, "highest_plasma_frequency_eV": 6.55, "resistivity_times_mean_free_path_along_best_axis_1e-16_ohm_m2": 9.09, "resistivity_times_mean_free_path_along_worst_axis_1e-16_ohm_m2": 23.1}, "ground_state": {"method": "r²SCAN", "program": "dft", "energy_above_hull_meV_per_atom": 24, "magnetic_order": "none"}, "notes_on_the_results": {"notes": ["The plasma frequency is 3.55 eV in the ab plane and 6.55 along c, with a root mean square of 4.76. On their own k-mesh, these sums have 0.38 states per eV and atom at the Fermi level.", "The resistivity times λ is 23.1 × 10⁻¹⁶ Ω m² in the ab plane and 9.09 along c, with a harmonic mean of 15.2."]}, "run_times": {"this_property": ["r²SCAN single point with band energies (11 atoms, 270 k-points, bands at 48 k-points): 31 s on 4 vCPUs (AMD EPYC).", "r²SCAN single point with band energies, 2 runs (11 atoms, 270 k-points): 14 s (bands at 108 k-points) and 30 s (bands at 320 k-points) on 16 vCPUs (AMD EPYC).", "BoltzTraP2, band interpolation and Boltzmann transport, 2 runs (11 atoms, 6 bands): 6 s (48 irreducible k-points) and 6 s (108 irreducible k-points) on 4 vCPUs (AMD EPYC).", "Together these used 15 vCPU-minutes."]}}